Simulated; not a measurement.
{"formula": "Zr2Sb2S7", "space_group": "Imm2", "property": "surface energy and band edges", "of": {"face": "(0 1 0)", "termination": "S, with Sb at 0.32 Å and 2 S at 2.66 Å beneath it as cut"}, "method": {"name": "r²SCAN+rVV10 on a slab, with HSE06 for the band edges that are marked so", "program": "dft", "known_error": "In our tests on ten faces, ionisation energies were on average 0.4 eV off in HSE06 and 0.8 in r²SCAN, and up to 1.1 and 1.7 too low (MgO), and seven faces' affinities 0.3 and 0.4 eV off on average, and up to 0.9 and 1.2; the surface energy is untested."}, "notes": ["The cut isn't flat, but goes round some atoms.", "The cut breaks 4.8 Sb–S (2.99 Å) and 4.8 Zr–S (2.72 Å) bonds per nm², for the two new faces together.", "The slab is bare and stoichiometric. A learned potential (PET-OMat) chose its cut and starting positions, from which r²SCAN+rVV10 relaxed it, with its middle held. A reconstruction may have been missed.", "The values leave out spin–orbit coupling.", "The remaining notes are on the crystal's structure and ground state.", "Without spin–orbit coupling, a narrow gap in r²SCAN+rVV10 of a compound of Sb, Te, Hg or Tl can be too wide as well as too narrow."], "caution": "Some of these results are doubtful; see the notes after them.", "values": {"surface_energy_J_per_m2": 0.27, "ionisation_energy_eV": 6.12, "electron_affinity_eV": 5.01, "ionisation_energy_hse06_eV": 6.43, "electron_affinity_hse06_eV": 4.83, "gap_at_face_eV": 1.1, "tensile_surface_stress_averaged_over_directions_N_per_m": 0.8, "outer_atoms_move_out_from_slab_middle_A": {"S": 0.61}}, "structure": {"cell": {"a": 3.691, "b": 13.596, "c": 11.234}, "sites": [["Zr", "2a", 0, 0, 0], ["Zr", "2b", 0, 0.5, 0.2041], ["Sb", "4d", 0, 0.216, 0.4916], ["S", "2a", 0, 0, 0.5397], ["S", "4d", 0, 0.1119, 0.8238], ["S", "4d", 0, 0.3076, 0.1375], ["S", "4d", 0, 0.3884, 0.586]], "relaxed_in": "r²SCAN+rVV10", "starting_structure": "a calculated one from the Alexandria database", "slab": {"atoms": 33, "thickness_A": 20.4, "surface_cell": {"a": 3.69, "b": 11.23, "gamma": 90.0}}}, "ground_state": {"method": "r²SCAN+rVV10", "program": "dft", "energy_above_hull_meV_per_atom": 88, "magnetic_order": "none"}, "notes_on_the_results": {"notes": ["Relaxing moves S atoms by up to 1.1 Å, so the values are of a face that has rearranged, and may no longer end as it was cut.", "The surface stress isn't converged with thickness: a thinner slab gives 1.1 N/m.", "The remaining notes are on the crystal's structure and ground state.", "The crystal's relaxation moved far from the starting structure."]}, "run_times": {"this_property": ["The learned potential PET-OMat, first guess at the structure, which DFT may not use (11 atoms): 9 s on 4 vCPUs (AMD EPYC).", "The learned potential PET-OMat, screening and relaxations of candidate slabs, 5 runs (at most 128 atoms): from 60 s (1 face) to 4.7 min (15 faces) on 16 vCPUs, summing to 13 min.", "r²SCAN+rVV10 single point, 6 runs (cell with vacuum): from 17 s (33 atoms, 12 k-points) to 51 s (55 atoms, 6 k-points) on 16 vCPUs, summing to 2.9 min.", "r²SCAN+rVV10 single point, 7 runs: from 10 s (11 atoms, 54 k-points) to 40 s (22 atoms, 8 k-points, cell with vacuum) on 4 vCPUs, summing to 2.1 min.", "r²SCAN+rVV10 relaxation in a fixed cell, 3 runs (cell with vacuum): from 16 s (22 atoms, 10 k-points, 8 steps) to 59 s (33 atoms, 10 k-points, 6 steps) on 16 vCPUs, summing to 2.2 min.", "r²SCAN+rVV10 single point with band energies (33 atoms, 12 k-points, bands at 21 k-points, cell with vacuum): 41 s on 16 vCPUs (AMD EPYC).", "r²SCAN+rVV10 single point with band energies, 2 runs (11 atoms, bands at 1 k-point): 9 s (24 k-points) and 11 s (81 k-points) on 4 vCPUs (AMD EPYC).", "HSE06 single point with band energies (11 atoms, 81 k-points, bands at 6 k-points): 42 s on 16 vCPUs (AMD EPYC).", "HSE06 single point (22 atoms, 8 k-points, cell with vacuum): 46 s on 16 vCPUs (AMD EPYC).", "Together these used 5.5 vCPU-hours.", "These runs were for 5 cuts of its faces together."]}}